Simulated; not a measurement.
{"formula": "Cu4Au3In", "space_group": "Pmma", "property": "Mössbauer parameters", "of": {"nucleus": "197Au"}, "method": {"name": "r²SCAN", "program": "dft", "known_error": "Those of linear gold(I) were 11 to 38% too small, and those of square-planar gold(III) up to 1.9 mm/s off, most of all where the measured one is near zero."}, "notes": ["Spin–orbit coupling is left out, which can move the gradients at and beside Au and In. In our tests it moved some heavy elements' by next to nothing, and Bi's in Bi₂Se₃ by over half.", "Where the asymmetry is near 1, the signs and Vzz's axis say little."], "caution": "Some of these results are doubtful; see the notes after them.", "structure": {"cell": {"a": 8.98, "b": 5.749, "c": 4.627}, "sites": [["Cu", "4g", 0, 0.2434, 0], ["Cu", "4k", 0.25, 0.2433, 0.3742], ["Au", "2c", 0, 0, 0.5], ["Au", "2e", 0.25, 0, 0.8883], ["Au", "2f", 0.25, 0.5, 0.8918], ["In", "2d", 0, 0.5, 0.5]], "relaxed_in": "r²SCAN", "starting_structure": "a calculated one from the Alexandria database"}, "values": {"sites": {"Au1": {"isomer_shift_mm_per_s": null, "quadrupole_splitting_mm_per_s": 0.62, "Vzz_1e21_V_per_m2": 5.12, "asymmetry": 0.92, "Vzz_axis": "along b (towards a neighbouring In)"}, "Au2": {"isomer_shift_mm_per_s": null, "quadrupole_splitting_mm_per_s": -0.3, "Vzz_1e21_V_per_m2": -2.54, "asymmetry": 0.91, "Vzz_axis": "along b (towards a neighbouring Au)"}, "Au3": {"isomer_shift_mm_per_s": null, "quadrupole_splitting_mm_per_s": -0.69, "Vzz_1e21_V_per_m2": -6.52, "asymmetry": 0.0, "Vzz_axis": "along b (towards a neighbouring Au)"}}}, "ground_state": {"method": "r²SCAN", "program": "dft", "energy_above_hull_meV_per_atom": 44, "magnetic_order": "none"}, "notes_on_the_results": {"notes": ["The parameters are for atoms at rest. Velocities are for the γ ray of 77.3 keV. The splitting has the sign of eQVzz, for the ground level's tabulated quadrupole moment Q of +547 mb (Stone, IAEA, INDC(NDS)-0833, 2021). A site's number counts its element's sites in the structure's order.", "At Au1 the isomer shift comes out as +2.22 mm/s.", "At Au1, a coarser mesh of k-points changes the quadrupole splitting by 0.04 mm/s.", "At Au2 the isomer shift comes out as +1.08 mm/s.", "At Au2, a coarser mesh of k-points changes the quadrupole splitting by 0.07 mm/s.", "At Au3 the isomer shift comes out as +1.63 mm/s.", "At Au3, a coarser mesh of k-points changes the quadrupole splitting by 0.06 mm/s.", "By Löwdin's projections in the DFT code, Au1's d orbitals hold 9.73 electrons, and dxy + dx²−y² − (dxz + dyz)/2 − dz² is +0.04, with z along the axis of Vzz; Au2's d orbitals hold 9.76 electrons, and dxy + dx²−y² − (dxz + dyz)/2 − dz² is 0.00, with z along the axis of Vzz; Au3's d orbitals hold 9.72 electrons, and dxy + dx²−y² − (dxz + dyz)/2 − dz² is −0.02, with z along the axis of Vzz. These counts move charge from anions to cations, so they compare only between sites with like neighbours, and to about 0.03 electron. A positive imbalance makes Vzz more positive, but uneven p orbitals, which aren't counted, often outweigh it.", "The isomer shift is against a source in Pt, from the density at the nucleus by a straight line that is fitted to the measured shifts of 12 sites. It misses those by nearly a fifth of their range, so the shift isn't given as a value."]}, "run_times": {"this_property": ["r²SCAN single point with electric field gradients (16 atoms, 792 k-points): 3.3 min on 4 vCPUs (Intel Xeon).", "r²SCAN single point with electric field gradients on a coarser k-mesh as a check (16 atoms, 378 k-points): 1.8 min on 4 vCPUs (Intel Xeon).", "r²SCAN single point (16 atoms, 378 k-points): 73 s on 16 vCPUs (Intel Xeon).", "Together these used 40 vCPU-minutes."]}}